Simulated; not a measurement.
{"formula": "La3Ag4Sn2Ge2", "space_group": "Immm", "property": "electric field gradients and quadrupole couplings", "method": {"name": "r²SCAN", "program": "dft", "known_error": "In our tests on 74 crystals, 83 quadrupole couplings of various elements lay typically 10% from the measured ones, and within 25% four times in five, though small ones can be far off."}, "notes": ["The gradients are for atoms at rest. Vzz is the tensor's principal value of largest size. A coupling is the size of eQVzz/h, for the isotope's tabulated quadrupole moment Q (Stone, IAEA, INDC(NDS)-0833, 2021). A site's number counts its element's sites in the structure's order.", "Spin–orbit coupling is left out, which can move the gradients at and beside Sn. In our tests it moved some heavy elements' by next to nothing, and Bi's in Bi₂Se₃ by over half."], "caution": "Some of these results are doubtful; see the notes after them.", "values": {"sites": {"La1": {"Vzz_1e21_V_per_m2": 5.46, "asymmetry": 0.27, "Vzz_axis": "along a", "isotope": "139La", "quadrupole_coupling_size_MHz": 27.2, "highest_NQR_line_MHz": 5.78}, "La2": {"Vzz_1e21_V_per_m2": -5.1, "asymmetry": 0.61, "Vzz_axis": "along a", "isotope": "139La", "quadrupole_coupling_size_MHz": 25.4, "highest_NQR_line_MHz": 5.22}, "Ag": {"Vzz_1e21_V_per_m2": -3.73, "asymmetry": 0.29}, "Sn": {"Vzz_1e21_V_per_m2": -11.7, "asymmetry": 0.83}, "Ge": {"Vzz_1e21_V_per_m2": 7.24, "asymmetry": 0.86, "isotope": "73Ge", "quadrupole_coupling_size_MHz": 34.3, "highest_NQR_line_MHz": 5.36}}}, "structure": {"cell": {"a": 4.661, "b": 7.229, "c": 15.484}, "sites": [["La", "2a", 0, 0, 0], ["La", "4j", 0.5, 0, 0.3732], ["Ag", "8l", 0, 0.307, 0.3401], ["Sn", "4i", 0, 0, 0.217], ["Ge", "4h", 0, 0.1775, 0.5]], "relaxed_in": "r²SCAN", "starting_structure": "a calculated one from the Open Quantum Materials Database"}, "ground_state": {"method": "r²SCAN", "program": "dft", "energy_above_hull_meV_per_atom": 0, "magnetic_order": "none"}, "notes_on_the_results": {"notes": ["At Ag, Sn and Ge, a coarser mesh of k-points may change the gradient by up to a quarter, or by 0.04 × 10²¹ V/m² where it is small.", "Where the asymmetry is near 1, Vzz's sign and axis say little."]}, "run_times": {"this_property": ["r²SCAN single point with electric field gradients, 2 runs (11 atoms): 11 s (432 k-points) and 25 s (960 k-points) on 16 vCPUs (AMD EPYC)."]}}